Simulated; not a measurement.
{"formula": "Sc2OBr3", "space_group": "C2/m", "property": "spin–orbit splittings at the band edges", "method": {"name": "r²SCAN with spin–orbit coupling", "program": "dft", "known_error": "In our tests on 11 semiconductors with no atom heavier than tellurium, r²SCAN's split-off energies were typically 5% under the measured ones (in Carrier and Wei, arXiv:cond-mat/0403409), while its gaps are usually too narrow, and its spin splittings have had only one test against measurement (Sakano et al., arXiv:1205.3005)."}, "notes": ["The bands, and so the gap, were made self-consistent with spin–orbit coupling, with no atom moved.", "The crystal has an inversion, which with time reversal keeps every level twofold, so no band's spins are split.", "Coordinates of k are in the reciprocal axes of the conventional cell."], "caution": "The crystal's structure or ground state is in some doubt; see the notes after the results.", "structure": {"cell": {"a": 16.911, "b": 3.655, "c": 9.871, "beta": 110.08}, "sites": [["Sc", "4i", 0.0798, 0, 0.4668], ["Sc", "4i", 0.4212, 0, 0.247], ["O", "4i", 0.0471, 0, 0.649], ["Br", "4i", 0.1418, 0, 0.9657], ["Br", "4i", 0.2992, 0, 0.3686], ["Br", "4i", 0.4178, 0, 0.7452]], "relaxed_in": "r²SCAN+rVV10", "starting_structure": "a calculated one from the Alexandria database"}, "values": {"r²SCAN_gap_without_the_coupling_eV": 0.68, "r²SCAN_gap_with_the_coupling_eV": 0.68, "valence_top_at": "near k = (0.06, 0.48, 0)", "conduction_bottom_at": "zone-boundary point k = (0, 0, 0.5)", "valence_spin_splitting_meV": 0, "valence_spin_splitting_coefficient_α_eV_Å": 0, "conduction_spin_splitting_meV": 0, "conduction_spin_splitting_coefficient_α_eV_Å": 0}, "ground_state": {"method": "r²SCAN+rVV10", "program": "dft", "energy_above_hull_meV_per_atom": 6, "magnetic_order": "none"}, "notes_on_the_results": {"notes": ["Without the coupling, neither edge is a threefold level that lies clear of the other bands, so no split-off energy is given.", "The remaining notes are on the crystal's structure and ground state.", "At its size, the gap in r²SCAN+rVV10 is typically 20 to 40% too narrow, by our tests, and can be under half the real one."]}, "run_times": {"this_property": ["r²SCAN single point, 2 runs (12 atoms): 9 s (40 k-points) and 21 s (144 k-points) on 4 vCPUs (Intel Xeon).", "r²SCAN single point with band energies, 2 runs (12 atoms, 90 k-points): 16 s (bands at 157 k-points) and 17 s (bands at 55 k-points) on 16 vCPUs (Intel Xeon).", "r²SCAN+SOC single point with band energies (12 atoms, 60 k-points, with a search for the band edges over many further k-points): 13 s on 16 vCPUs (AMD EPYC).", "Together these used 14 vCPU-minutes."]}}